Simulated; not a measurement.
{"formula": "Rh3Si4", "space_group": "Pnma", "property": "electric field gradients and quadrupole couplings", "method": {"name": "r²SCAN", "program": "dft", "known_error": "In our tests on 74 crystals, 83 quadrupole couplings of various elements lay typically 10% from the measured ones, and within 25% four times in five, though small ones can be far off."}, "notes": ["The gradients are for atoms at rest. Vzz is the tensor's principal value of largest size. A site's number counts its element's sites in the structure's order."], "caution": "Some of these results are doubtful; see the notes after them.", "values": {"sites": {"Rh1": {"Vzz_1e21_V_per_m2": -4.36, "asymmetry": 0.28, "Vzz_axis": "along a"}, "Rh2": {"Vzz_1e21_V_per_m2": -2.59, "asymmetry": 0.62, "Vzz_axis": "towards a neighbouring Si"}, "Rh3": {"Vzz_1e21_V_per_m2": -6.24, "asymmetry": 0.19, "Vzz_axis": "at 54° to its shortest bond (to Si)"}, "Si1": {"Vzz_1e21_V_per_m2": 4.63, "asymmetry": 0.95}, "Si2": {"Vzz_1e21_V_per_m2": 3.18, "asymmetry": 0.76}, "Si3": {"Vzz_1e21_V_per_m2": -4.75, "asymmetry": 0.86}, "Si4": {"Vzz_1e21_V_per_m2": 1.43, "asymmetry": 0.59}}}, "structure": {"cell": {"a": 18.81, "b": 3.622, "c": 5.828}, "sites": [["Rh", "4c", 0.0322, 0.25, 0.1884], ["Rh", "4c", 0.1763, 0.25, 0.0051], ["Rh", "4c", 0.3256, 0.25, 0.1147], ["Si", "4c", 0.1431, 0.25, 0.3881], ["Si", "4c", 0.2683, 0.25, 0.7231], ["Si", "4c", 0.4098, 0.25, 0.4296], ["Si", "4c", 0.4507, 0.25, 0.9806]], "relaxed_in": "r²SCAN", "starting_structure": "a calculated one from the Materials Project"}, "ground_state": {"method": "r²SCAN", "program": "dft", "energy_above_hull_meV_per_atom": 0, "magnetic_order": "none"}, "notes_on_the_results": {"notes": ["By Löwdin's projections, Rh1's d orbitals hold 8.37 electrons, and dxy + dx²−y² − (dxz + dyz)/2 − dz² is +0.06, with z along the axis of Vzz; Rh2's d orbitals hold 8.40 electrons, and dxy + dx²−y² − (dxz + dyz)/2 − dz² is +0.05, with z along the axis of Vzz; Rh3's d orbitals hold 8.38 electrons, and dxy + dx²−y² − (dxz + dyz)/2 − dz² is −0.03, with z along the axis of Vzz. These counts move charge from anions to cations, so they compare only between sites with like neighbours, and to about 0.03 electron. A positive imbalance makes Vzz more positive, but uneven p orbitals, which aren't counted, often outweigh it.", "At Si1, Si2, Si3 and Si4, a coarser mesh of k-points may change the gradient by up to a quarter, or by 0.04 × 10²¹ V/m² where it is small.", "Where the asymmetry is near 1, Vzz's sign and axis say little."]}, "run_times": {"this_property": ["r²SCAN single point with electric field gradients, 2 runs (28 atoms): 15 s (144 k-points) and 22 s (240 k-points) on 16 vCPUs (AMD EPYC).", "r²SCAN single point (28 atoms, 252 k-points): 32 s on 16 vCPUs (AMD EPYC).", "Together these used 18 vCPU-minutes."]}}